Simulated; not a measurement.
{"formula": "Zr2Co3Ge4", "space_group": "Cmce", "property": "electric field gradients and quadrupole couplings", "method": {"name": "r²SCAN", "program": "dft", "known_error": "In our tests on 74 crystals, none a known magnet or with a U, 83 quadrupole couplings lay typically 10% from the measured ones, but small ones can be far off, and in four salts with nearly degenerate d orbitals Fe's Mössbauer splittings were mostly 1.6 to 3 times too large."}, "notes": ["The gradients are for atoms at rest. Vzz is the tensor's principal value of largest size. A coupling is the size of eQVzz/h, for the isotope's tabulated quadrupole moment Q (Stone, IAEA, INDC(NDS)-0833, 2021). A site's number counts its element's sites in the structure's order.", "The gradients are those of the magnetic state, whose order, uneven filling of the orbitals or slight distortion can give a site a gradient or an asymmetry that the structure's symmetry forbids. Where it makes a site's atoms differ, the largest is given. An NQR line leaves out the hyperfine field of that order, which would split it.", "The remaining notes are on the crystal's structure and ground state.", "r²SCAN puts the magnetic metals Cr, Fe and Co too low in energy beside many of their compounds, so one that has been made can seem unstable, most of all where that element is among its competing phases."], "caution": "Some of these results are doubtful; see the notes after them.", "values": {"sites": {"Zr": {"Vzz_1e21_V_per_m2": -5.68, "asymmetry": 0.58, "isotope": "91Zr", "quadrupole_coupling_size_MHz": 24.2, "highest_NQR_line_MHz": 6.86}, "Co1": {"Vzz_1e21_V_per_m2": -3.98, "asymmetry": 0.79, "Vzz_axis": "at 38° to its shortest bond (to Ge)", "isotope": "59Co", "quadrupole_coupling_size_MHz": 40.4, "highest_NQR_line_MHz": 8.08}, "Co2": {"Vzz_1e21_V_per_m2": -2.95, "asymmetry": 0.83, "Vzz_axis": "along b (towards a neighbouring Ge)", "isotope": "59Co", "quadrupole_coupling_size_MHz": 30.0, "highest_NQR_line_MHz": 5.94}, "Ge1": {"Vzz_1e21_V_per_m2": 10.4, "asymmetry": 0.15, "isotope": "73Ge", "quadrupole_coupling_size_MHz": 49.3, "highest_NQR_line_MHz": 8.2}, "Ge2": {"Vzz_1e21_V_per_m2": -5.12, "asymmetry": 0.37, "isotope": "73Ge", "quadrupole_coupling_size_MHz": 24.3, "highest_NQR_line_MHz": 4.0}}}, "structure": {"cell": {"a": 5.373, "b": 13.891, "c": 6.985}, "sites": [["Zr", "8f", 0, 0.1098, 0.4057], ["Co", "4a", 0, 0, 0], ["Co", "8e", 0.25, 0.2738, 0.25], ["Ge", "8e", 0.25, 0.4438, 0.25], ["Ge", "8f", 0, 0.1827, 0.0288]], "relaxed_in": "r²SCAN", "starting_structure": "a calculated one from the Alexandria database"}, "ground_state": {"method": "r²SCAN", "program": "dft", "energy_above_hull_meV_per_atom": 20, "magnetic_order": "antiferromagnetic"}, "notes_on_the_results": {"notes": ["By Löwdin's projections, Co1's d orbitals hold 8.04 electrons, and dxy + dx²−y² − (dxz + dyz)/2 − dz² is −0.08, with z along the axis of Vzz; Co2's d orbitals hold 7.96 electrons, and dxy + dx²−y² − (dxz + dyz)/2 − dz² is −0.05, with z along the axis of Vzz. These counts move charge from anions to cations, so they compare only between sites with like neighbours, and to about 0.03 electron. A positive imbalance makes Vzz more positive, but uneven p orbitals, which aren't counted, often outweigh it.", "At Zr, Ge1 and Ge2, a coarser mesh of k-points may change the gradient by up to a quarter, or by 0.04 × 10²¹ V/m² where it is small.", "Where the asymmetry is near 1, Vzz's sign and axis say little.", "The remaining notes are on the crystal's structure and ground state.", "DFT often gives a metal weak moments that the real one lacks, so this one's may not be real."]}, "run_times": {"this_property": ["r²SCAN single point with electric field gradients, 2 runs (18 atoms, spin-polarised): 75 s (360 k-points) and 8.1 min (756 k-points) on 16 vCPUs.", "r²SCAN single point (18 atoms, 360 k-points, spin-polarised): 1.7 min on 16 vCPUs (AMD EPYC).", "Together these used 2.9 vCPU-hours."]}}